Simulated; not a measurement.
{"formula": "KFe(NO3)(PO4)", "space_group": "P-1", "property": "band gap", "method": {"name": "HSE06, without phonons or spin–orbit coupling", "program": "dft", "known_error": "In our tests on 44 magnetic insulators of 3d metals, HSE06 missed the measured gap, mostly an edge of absorption, by 0.7 eV on average, and was usually too wide."}, "notes": ["Whether the gap is direct is judged in the zone of the magnetic cell, which is twice as large as the crystal's primitive cell and folds its bands.", "Excitations within a partly filled d shell can absorb light far below this gap.", "The remaining notes are on the crystal's structure and ground state.", "r²SCAN+U can choose the wrong magnetic order, or give one to a crystal that really has none."], "structure": {"cell": {"a": 5.078, "b": 6.217, "c": 9.527, "alpha": 86.36, "beta": 80.12, "gamma": 88.79}, "sites": [["K", "2i", 0.1065, 0.3128, 0.3043], ["Fe", "2i", 0.2488, 0.2481, 0.8661], ["P", "2i", 0.3131, 0.742, 0.9326], ["N", "2i", 0.4485, 0.247, 0.5921], ["O", "2i", 0.1246, 0.6857, 0.0739], ["O", "2i", 0.1995, 0.2751, 0.6337], ["O", "2i", 0.2081, 0.9395, 0.8532], ["O", "2i", 0.3318, 0.5576, 0.8311], ["O", "2i", 0.4041, 0.2172, 0.0372], ["O", "2i", 0.4097, 0.7821, 0.3115], ["O", "2i", 0.4552, 0.7513, 0.5352]], "relaxed_in": "r²SCAN+U (U = 2.5 eV on Fe)", "starting_structure": "a calculated one from the Open Quantum Materials Database"}, "values": {"band_gap_eV": 3.95, "gap_type": "indirect, but nearly direct", "least_direct_gap_eV": 3.96, "sizes_of_the_largest_moments_within_atomic_spheres_μB": {"Fe": 4.01}}, "ground_state": {"method": "r²SCAN+U", "program": "dft", "energy_above_hull_meV_per_atom": 0, "band_gap_eV": 2.84, "magnetic_order": "antiferromagnetic"}, "run_times": {"this_property": ["HSE06 single point with band energies (44 atoms, 12 k-points, bands at 8 k-points, spin-polarised): 83 s on 16 vCPUs (Intel Xeon)."]}}